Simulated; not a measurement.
{"formula": "NaMnScTe3", "space_group": "Cmcm", "property": "magnetic ground state among collinear orders", "method": {"name": "r²SCAN+rVV10", "program": "dft", "known_error": "On insulators without a U in our tests, it told rightly whether a magnet has a net moment or is an antiferromagnet in 124 of 135, missed measured ordered moments by 0.4 μB on average, and gave an order to 9 of 22 that really have none. Its competing phases and elements may have used any of our builds. Put on one zero, their energies agreed within 0.13 meV per atom in nine of ten, but about one magnetic run in fifty ended in another state."}, "notes": ["The moments are spins alone, and a site's is that within a sphere whose radius is about 0.4 of its atom's shortest bond.", "The values with spin–orbit coupling rest on a further run, with no atom moved and the spins started along c. All the others leave it out.", "Without a U, the gap in r²SCAN+rVV10 of a compound with moments on an open d shell can be several times too narrow.", "With spin–orbit coupling a gap in r²SCAN+rVV10 is usually too narrow, so it needn't be nearer the real one than the gap without."], "caution": "Some of these results are doubtful; see the notes after them.", "structure": {"cell": {"a": 4.18, "b": 14.518, "c": 11.199}, "sites": [["Na", "4c", 0, 0.2377, 0.25], ["Mn", "4c", 0, 0.5295, 0.25], ["Sc", "4a", 0, 0, 0], ["Te", "4c", 0, 0.9138, 0.25], ["Te", "8f", 0, 0.3646, 0.557]], "relaxed_in": "r²SCAN+rVV10", "starting_structure": "a calculated one from the Open Quantum Materials Database"}, "values": {"magnetic_order": "antiferromagnetic", "kind_of_order_is_decided_in_this_method": true, "net_moment_μB_per_formula_unit": 0.0, "site_moments_μB": {"Mn": [4.14, -4.14]}, "with_spin_orbit": {"sizes_of_spin_moments_μB": {"Mn": 4.14}}, "without_it_on_the_same_k_points": {"sizes_of_spin_moments_μB": {"Mn": 4.14}}, "list_of_orders": [{"order": "the ground state's order (spins opposed in all of the Mn–Mn pairs at 4.22 Å, none at 5.68 Å and half at 7.54 Å)", "energy_meV_per_magnetic_atom": -96}, {"order": "spins opposed in all of the Mn–Mn pairs at 4.22 Å, half at 5.68 Å and half at 7.54 Å", "energy_meV_per_magnetic_atom": -79}, {"order": "spins opposed in none of the Mn–Mn pairs at 4.22 Å, all at 5.68 Å and none at 7.54 Å", "energy_meV_per_magnetic_atom": -68}, {"order": "spins opposed in none of the Mn–Mn pairs at 4.22 Å, all at 5.68 Å and all at 7.54 Å", "energy_meV_per_magnetic_atom": -67}, {"order": "parallel spins", "energy_meV_per_magnetic_atom": 0}]}, "ground_state": {"method": "r²SCAN+rVV10", "program": "dft", "energy_above_hull_meV_per_atom": 46}, "notes_on_the_results": {"notes": ["By their coarse meshes of k-points, the list's energies can be several meV off.", "Spins are opposed in all of the Mn–Mn pairs at 4.18 Å and in none at 5.66 Å. The spins form alternating (110) layers, 4.0 Å apart.", "This is the lowest state found from nine collinear starts. The list's distances and energies, per Mn, are from rougher runs with fewer k-points, on the structure relaxed from parallel spins. With the two compared states relaxed and with the full k-points, this state lies 101 meV per Mn below parallel spins. The list leaves out further states, from −61 up.", "The ground state's band edges weren't searched for again with spin–orbit coupling, so its gap with that may be too wide."]}}